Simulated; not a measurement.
{"formula": "MgCoGe", "space_group": "Pnma", "property": "orbital make-up of the electronic states", "method": {"name": "r²SCAN, with Löwdin's projections of the states", "program": "our DFT code", "known_error": "In our tests on 61 crystals, our DFT code and VASP agreed within 0.05 eV on a centre and 1 point on a share nine times in ten, but another choice of orbitals often changes a share by 10 to 60% of itself, and typically moves a centre by 0.1 eV, or by 0.3 for an early metal's d and 0.7 for a metal's p."}, "notes": ["Our DFT code projects the states on free atoms' orbitals, made orthogonal by Löwdin's method, and our own script averages over energy, so counts and shares are approximate.", "A shell's centre is the mean energy of the middle 80% of its filled states, over all its element's atoms, and its marks are the means around their 10% and 90% points. Its count includes its share of the bonds, so a formally empty shell has one too.", "Energies are from the Fermi level, and states are counted down to −12 eV, or −17 for Ge 4s and Ge 4p. A shell may have gaps between its marks, so its centre is a mean and needn't be a level. Weight in a distant band can pull a mark far out, and the centre too.", "Densities of states are of both spins, and are converged to about 5%, except beside narrow peaks and in dips. Those at the Fermi level are averaged over about 0.1 eV, so beside a steep edge they take in its tail.", "The rest of the states lies in shells that aren't named, such as most elements' outer s, or in no orbital, as between the atoms. Most metals' empty p shells aren't projected on, so their neighbours' counts and shares take in part of that weight.", "The remaining notes are on the crystal's structure and ground state.", "r²SCAN puts the magnetic metals Cr, Fe and Co too low in energy beside many of their compounds, so one that has been made can seem unstable, most of all where that element is among its competing phases.", "r²SCAN can give a metal moments that are too large, or that the real one lacks, and can choose the wrong order."], "caution": "The crystal's structure or ground state is in some doubt; see the notes after the results.", "structure": {"cell": {"a": 6.535, "b": 3.974, "c": 6.825}, "sites": [["Mg", "4c", 0.0018, 0.25, 0.1802], ["Co", "4c", 0.3561, 0.25, 0.9514], ["Ge", "4c", 0.2088, 0.25, 0.625]], "relaxed_in": "r²SCAN", "starting_structure": "a calculated one from the Open Quantum Materials Database"}, "values": {"filled_shells": {"Co 3d": {"electrons_per_atom": 8.1, "centre_eV": -1.69, "lower_mark_eV": -3.5, "upper_mark_eV": -0.5}, "Ge 4s": {"electrons_per_atom": 1.6, "centre_eV": -9.17, "lower_mark_eV": -10.7, "upper_mark_eV": -4.8}, "Ge 4p": {"electrons_per_atom": 3.6, "centre_eV": -3.46, "lower_mark_eV": -5.5, "upper_mark_eV": -1.1}}, "states_at_the_fermi_level_per_eV_per_atom": 0.37, "mean_states_per_eV_per_atom_in_ranges_from_the_fermi_level": {"−1.5 to 0 eV": 1.07, "−0.3 to 0 eV": 0.7, "0 to 0.3 eV": 0.35, "0 to 1.5 eV": 0.41}, "shares_at_the_fermi_level_percent": {"Co 3d": 63, "Ge 4p": 23, "Ge 4s": 2, "the rest": 11}, "states_at_the_fermi_level_per_eV_per_atom_of_its_element": {"Co 3d": 0.7, "Ge 4s": 0.023, "Ge 4p": 0.26}}, "ground_state": {"method": "r²SCAN", "program": "our DFT code", "energy_above_hull_meV_per_atom": 16, "magnetic_order": "antiferromagnetic"}, "notes_on_the_results": {"notes": ["Within 1.5 eV of the Fermi level the density of states, per eV and atom and averaged over about 0.1 eV, is highest (1.51) at −1.35 eV. It stays above half of that from −1.93 to −0.53 eV, which reaches beyond those 1.5 eV. Within 1.5 eV of the Fermi level it is lowest (0.27) at +0.65 eV.", "The remaining notes are on the crystal's structure and ground state.", "The crystal's relaxation moved far from the starting structure.", "The crystal lies 16 meV per atom above another structure of this formula, one from the Materials Project in space group P4/nmm.", "In its magnetic order, a distortion strains the crystal by up to 0.2%, which is averaged out in the structure that is given."]}, "run_times": {"this_property": ["Our DFT code, r²SCAN single point with density of states (24 atoms, 150 k-points, 10×10×10 k-mesh for the density of states, spin-polarised): 4.3 min on 16 vCPUs (Intel Xeon)."]}}